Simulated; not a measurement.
{"formula": "LuTaO4", "space_group": "P2/c", "property": "point defect", "of": {"defect": "Cl on O's site", "site": ["O", "4g", 0.2476, 0.0832, 0.595]}, "method": {"name": "r²SCAN supercell at one k-point, searched from several starting structures in PBEsol, relaxed in VASP, given its energies by single points in our DFT code, corrected for its size, and set against HSE06's band edges", "program": "VASP 6.6.1 for the supercells' structures, with our DFT code for their energies, our DFT code for the band edges and the permittivity, and pydefect 0.10.1 for the correction", "known_error": "Twenty donors' levels were 0.15 eV from measured ones on average, but the seven deeper than 0.1 eV were 0.4 off and the worst 1.4; formation energies were 0.5 eV off for Schottky and Frenkel pairs, nearly all in halides, and a like calculation of neutral oxygen vacancies was 0.8 eV off. All those tests but the oxygen vacancies' had VASP's energies for the supercells, and not our DFT code's. The cells weren't relaxed again in our DFT code, which would usually change the energies only slightly. A capture's relaxation and emission peak are more sensitive to that."}, "notes": ["The remaining notes are on the crystal's structure and ground state.", "In a wide-gap oxide of Ti, V, Nb, Ta, Mo or W, the gap in r²SCAN is typically 0 to 15% below the measured edge of absorption, by our tests.", "With spin–orbit coupling a gap in r²SCAN is usually too narrow, so it needn't be nearer the real one than the gap without."], "caution": "Some of these results are doubtful; see the notes after them.", "structure": {"cell": {"a": 5.054, "b": 5.426, "c": 5.232, "beta": 96.04}, "sites": [["Lu", "2e", 0, 0.231, 0.25], ["Ta", "2f", 0.5, 0.6968, 0.25], ["O", "4g", 0.2476, 0.0832, 0.595], ["O", "4g", 0.2669, 0.4328, -0.001]], "relaxed_in": "r²SCAN", "starting_structure": "a calculated one from the Materials Project"}, "values": {"host_band_gap_eV": 5.75, "stable_charges": [1, 0], "further_charges_may_be_stable": true, "transition_levels": [{"charges": "+1/0", "above_valence_band_eV": 4.86, "below_conduction_band_eV": 0.89}], "formation_energy_with_fermi_level_at_valence_band_top_eV": {"+1": -1.86, "0": 3.0, "-1": 9.41}, "formation_energy_with_fermi_level_in_mid_gap_eV": 1.01, "growth_for_these_energies": {"favours_the_defect": "most", "chemical_potentials_from_elements_at_0_K_eV": {"Cl": -2.2, "O": -4.37}, "in_equilibrium_with": ["elemental Ta", "solid LuCl₃ from Alexandria", "solid Ta₄O₅ (structure by analogy)"]}, "unpaired_electrons": {"+1": 0, "0": 1}, "capture_of_a_carrier": {"charge_before": 0, "captures": "hole", "zero_phonon_line_eV": 4.86, "relaxation_energy_eV": 0.82, "mean_phonon_energy_meV": 73, "huang_rhys_factor": 11.1, "classical_barrier_to_nonradiative_capture_eV": 5.02, "emission_peak_if_radiative_eV": 4.05, "emission_width_at_300_K_eV": 0.61}}, "ground_state": {"method": "r²SCAN", "program": "our DFT code", "energy_above_hull_meV_per_atom": 0, "magnetic_order": "none"}, "notes_on_the_results": {"notes": ["Charges from +1 to −1 were calculated, in a supercell of 96 atoms whose images lie 10.9 Å apart. There, at one mean-value k-point, away from Γ, VASP relaxed ten defect structures with PBEsol, and then, with r²SCAN, the best at each charge that the defect held. A relaxation stops, often at its first step in the second functional, once it is predicted to gain under 4 meV more in the first or 8 meV in the second, and that gain is counted. One that runs out of steps may have up to 50 meV left. The size correction (after Kumagai and Oba) uses a static permittivity of 14 to 26 by axis. Of two sites it is on the one that is lowest at a charge of +1, by 0.35 eV in PBEsol. Its other charges were started only there, and on another site its levels may differ.", "Aligned by the mean electrostatic potential, HSE06's valence-band top lies 0.74 eV below r²SCAN's, and its conduction-band bottom 0.40 eV above r²SCAN's, whose gap is 4.61 eV with the supercell's settings. These values leave out spin–orbit coupling, which narrows the ground state's gap by 0.10 eV. Unless it is said below, a deep level stays put while those edges move, so its depth changes by that edge's shift.", "The formation energies and levels are from single points in our DFT code with r²SCAN, at the same k-point, on the structures that VASP relaxed: the perfect cell's and the defect's at charges of +1, 0 and −1. The elements' energies are our DFT code's too, as the chemical potentials are. The structures, the spins, the orbitals that decide which states count and the relaxation that follows a capture are VASP's. So are r²SCAN's own gap and band edges above, and the energy by which the perfect crystal traps a carrier, which therefore compares only roughly with the energies here.", "At a charge of +1, it has 1 Ta at 2.35 Å, 2 Lu at 2.56 Å and 6 O at 2.75 to 2.83 Å, where O had 1 Ta at 1.87 Å, 2 Lu at 2.23 to 2.31 Å and 6 O at 2.68 to 2.88 Å. At a charge of 0, with one unpaired electron and 74% of the atoms' spin on one Ta, it has 1 Ta at 2.35 Å, 2 Lu at 2.53 Å and 6 O at 2.73 to 2.86 Å, where O had 1 Ta at 1.87 Å, 2 Lu at 2.23 to 2.31 Å and 6 O at 2.75 to 2.97 Å, and lies 0.3 Å off the site.", "At a charge of 0 the defect can capture a hole from the valence-band top, which frees 4.86 eV. The atoms then move, by 2.2 amu^½ Å in mass-weighted distance, and give 0.82 eV to phonons, so the emission peaks at 4.05 eV. Of that relaxation, 0.30 eV is the correction for the cell's size, mostly for the ions' polarisation beyond it. The motion and its forces are only those within the cell. By the forces that set off that motion, the phonons' mean energy is 73 meV, and so the Huang–Rhys factor is 11. That makes the band 0.58 eV wide at half its height in the cold, and 0.61 eV at 300 K. The two states' parabolas cross 5.0 eV up, which is the classical barrier to capture without light. Any error in HSE06's gap passes into these energies. Stiff modes rule the phonons' mean energy, so the Huang–Rhys factor is a lower bound. The hole is taken from its band's edge, though by this method it first traps itself in this crystal, by 0.47 eV, which would lower the zero-phonon line by as much. In our tests in GaN, this method's emission peaks were 0.15 to 0.9 eV too low.", "At a charge of −1 the extra electrons spread widely from each of the search's usual starting structures that settled in PBEsol, whose conduction band lies too low. So four distorted starting structures were relaxed again at a k-point where that band lies 0.15 eV higher. None gave a settled structure with those electrons localised in the gap. A DX centre isn't ruled out.", "Cl₂ and O₂ are taken as no richer than at 1000 K and 1 bar, and all else is at 0 K. With the Fermi level less than 1.86 eV above the valence-band top its energy is below zero, so it would form until it had pushed the Fermi level back.", "At a charge of −1, where it isn't stable, the last carriers may be the band's own, which only so small a cell holds near the defect. Only the nearest neighbours are listed, so longer bonds may be left out. In such a compound of Ta, HSE06's gap may be too wide as well as too narrow, and the levels' depths err with it. The edges' error also passes into the formation energies of charged states, and of those with a shallow or localised carrier."]}, "run_times": {"this_property": ["Our DFT code, r²SCAN single point, 5 runs: from 11 s (12 atoms, 72 k-points) to 1.8 min (96 atoms, 1 k-point, spin-polarised) on 4 vCPUs (Intel Xeon), summing to 5.1 min.", "Our DFT code, HSE06 single point with band energies (12 atoms, 40 k-points, bands at 5 k-points): 46 s on 16 vCPUs (AMD EPYC).", "Our DFT code, r²SCAN single point with band energies (12 atoms, 126 k-points, bands at 4 k-points): 14 s on 4 vCPUs (Intel Xeon Platinum 8259CL).", "Our DFT code, r²SCAN DFPT Γ-point phonons, permittivity and Born charges with their ground state (12 atoms, 72 k-points, further k-points of its own for the field's response): 4 s on one H100 GPU.", "pydefect, finite-size charge corrections, 12 runs: 2 to 4 s each on 4 vCPUs, summing to 32 s.", "Its runs, timed or not, include those on the perfect crystal, and any on an element, but not those behind its hull of competing phases."]}}